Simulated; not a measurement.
{"formula": "La2GaAl7", "space_group": "P4mm", "property": "electric field gradients and quadrupole couplings", "method": {"name": "r²SCAN", "program": "dft", "known_error": "In our tests on 74 crystals, 83 quadrupole couplings of various elements lay typically 10% from the measured ones, and within 25% four times in five, though small ones can be far off."}, "notes": ["The gradients are for atoms at rest. Vzz is the tensor's principal value of largest size. A coupling is the size of eQVzz/h, for the isotope's tabulated quadrupole moment Q (Stone, IAEA, INDC(NDS)-0833, 2021). A site's number counts its element's sites in the structure's order."], "caution": "Some of these results are doubtful; see the notes after them.", "values": {"sites": {"La1": {"Vzz_1e21_V_per_m2": 4.22, "asymmetry": 0.0, "isotope": "139La", "quadrupole_coupling_size_MHz": 21.0, "highest_NQR_line_MHz": 4.51}, "La2": {"Vzz_1e21_V_per_m2": 3.9, "asymmetry": 0.0, "isotope": "139La", "quadrupole_coupling_size_MHz": 19.4, "highest_NQR_line_MHz": 4.16}, "Ga": {"Vzz_1e21_V_per_m2": 1.09, "asymmetry": 0.0, "isotope": "69Ga", "quadrupole_coupling_size_MHz": 4.5, "highest_NQR_line_MHz": 2.25}, "Al1": {"Vzz_1e21_V_per_m2": 0.52, "asymmetry": 0.0, "Vzz_axis": "along c (towards a neighbouring Ga)", "isotope": "27Al", "quadrupole_coupling_size_MHz": 1.83, "highest_NQR_line_MHz": 0.549}, "Al2": {"Vzz_1e21_V_per_m2": 0.18, "asymmetry": 0.0, "Vzz_axis": "along c (towards a neighbouring Al)", "isotope": "27Al", "quadrupole_coupling_size_MHz": 0.646, "highest_NQR_line_MHz": 0.194}, "Al3": {"Vzz_1e21_V_per_m2": 0.23, "asymmetry": 0.0, "Vzz_axis": "along c (towards a neighbouring Al)", "isotope": "27Al", "quadrupole_coupling_size_MHz": 0.81, "highest_NQR_line_MHz": 0.243}, "Al4": {"Vzz_1e21_V_per_m2": -1.66, "asymmetry": 0.05, "Vzz_axis": "along c", "isotope": "27Al", "quadrupole_coupling_size_MHz": 5.89, "highest_NQR_line_MHz": 1.77}, "Al5": {"Vzz_1e21_V_per_m2": -1.46, "asymmetry": 0.47, "Vzz_axis": "along c", "isotope": "27Al", "quadrupole_coupling_size_MHz": 5.19, "highest_NQR_line_MHz": 1.5}}}, "structure": {"cell": {"a": 4.341, "c": 11.119}, "sites": [["La", "1a", 0, 0, 0], ["La", "1b", 0.5, 0.5, 0.4968], ["Ga", "1a", 0, 0, 0.6125], ["Al", "1a", 0, 0, 0.3848], ["Al", "1b", 0.5, 0.5, 0.1123], ["Al", "1b", 0.5, 0.5, 0.8812], ["Al", "2c", 0.5, 0, 0.2487], ["Al", "2c", 0.5, 0, 0.7457]], "relaxed_in": "r²SCAN", "starting_structure": "a guess, made by putting other elements into another crystal's structure, and relaxing or resizing it with learned potentials"}, "ground_state": {"method": "r²SCAN", "program": "dft", "energy_above_hull_meV_per_atom": 3, "magnetic_order": "none"}, "notes_on_the_results": {"notes": ["By Löwdin's projections, Al1's p orbital along the axis of Vzz holds 0.72 electrons, and the two across it 0.76 each on average; Al4's p orbital along the axis of Vzz holds 0.79 electrons, and the two across it 0.67 each on average; Al5's p orbital along the axis of Vzz holds 0.76 electrons, and the two across it 0.65 each on average. These counts move charge from anions to cations, so they compare only between sites with like neighbours, and to about 0.03 electron. In our tests an imbalance of under 0.2 electron followed the gradient poorly.", "At La1, La2 and Ga, a coarser mesh of k-points may change the gradient by up to a quarter, or by 0.04 × 10²¹ V/m² where it is small."]}, "run_times": {"this_property": ["r²SCAN single point with electric field gradients, 2 runs (10 atoms): 11 s (968 k-points) and 16 s (1,960 k-points) on 16 vCPUs (AMD EPYC).", "r²SCAN single point (10 atoms, 384 k-points): 20 s on 4 vCPUs (AMD EPYC).", "Together these used 8.5 vCPU-minutes."]}}